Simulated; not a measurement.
{"formula": "TeO3", "space_group": "P6_322", "property": "spin–orbit splittings at the band edges", "method": {"name": "r²SCAN with spin–orbit coupling", "program": "dft", "known_error": "In our tests on 11 semiconductors with no atom heavier than tellurium, r²SCAN's split-off energies were typically 5% under the measured ones (in Carrier and Wei, arXiv:cond-mat/0403409), while its gaps are usually too narrow, and its spin splittings have had only one test against measurement (Sakano et al., arXiv:1205.3005)."}, "notes": ["The bands, and so the gap, were made self-consistent with spin–orbit coupling, with no atom moved.", "Coordinates of k are in the reciprocal axes of the conventional cell."], "caution": "Some of these results are doubtful; see the notes after them.", "structure": {"cell": {"a": 4.77, "c": 4.45}, "sites": [["Te", "2c", "1/3", "2/3", 0.25], ["O", "6g", 0.3395, 0, 0]], "relaxed_in": "r²SCAN", "starting_structure": "a calculated one from the Open Quantum Materials Database"}, "values": {"r²SCAN_gap_without_the_coupling_eV": 0.9, "r²SCAN_gap_with_the_coupling_eV": 0.9, "valence_top_at": "near k = (0, 0, 0.48)", "conduction_bottom_at": "Γ", "valence_spin_splitting_meV": 8, "valence_spin_splitting_coefficient_α_eV_Å": 0.13, "conduction_spin_splitting_meV": 0, "conduction_spin_splitting_coefficient_α_eV_Å": "under 0.05"}, "measured": ["Measured on TeO3 (VF3-type rhombohedral (phase I, beta-TeO3), R-3c): band gap 3.25 eV (powder).", "Measured on TeO3 (R-3c): optical gap 3.1 eV (at an unstated temperature, by diffuse reflectance)."], "ground_state": {"method": "r²SCAN", "program": "dft", "energy_above_hull_meV_per_atom": 76, "magnetic_order": "none"}, "notes_on_the_results": {"notes": ["r²SCAN's gap with the coupling, 0.90 eV, is well under HSE06's with spin–orbit coupling, 1.87, which can make the spin splittings many times too large.", "Without the coupling, neither edge is a threefold level that lies clear of the other bands, so no split-off energy is given.", "Spins at the valence edge: the band's two branches lie 7.8 meV apart. The edge lies 0.029 Å⁻¹ from A, where time reversal makes them meet, and 2.1 meV higher than the band there. Near A they part by 2αk, with a linear coefficient α of 0.13 eV Å along [0 0 1] and next to nothing across it. The spins keep mostly to one axis, along [0 0 1]. Their component along it makes up 100% of their squared length, with each direction of k weighted by its splitting squared. Rashba's pattern makes up 0% of the spins' squared length, with the same weights.", "Spins at the conduction edge: the band's two branches lie within 1 meV of each other. Near Γ they have no splitting that is linear in k, or one with a coefficient under 0.05 eV Å.", "The remaining notes are on the crystal's structure and ground state.", "The crystal lies 76 meV per atom above another structure of this formula, a measured one (COD 7035629) in space group R-3c.", "At its size, the gap in r²SCAN is typically 20 to 40% too narrow, by our tests, and can be under half the real one."]}, "run_times": {"this_property": ["r²SCAN+SOC single point with band energies (8 atoms, 6×6×6 k-mesh, with a search for the band edges over many further k-points): 9 s on 16 vCPUs (AMD EPYC)."]}}